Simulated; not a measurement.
{"material": "amorphous Zn₆₆Hf₁₇Sn₁₇ oxide", "family": "amorphous oxide semiconductors", "design": {"base": "Zn", "second": "Sn", "second_percent": 17, "third": "Hf", "third_percent": 17, "fourth": null, "fourth_percent": 0}, "nominal_atomic_percent": {"Hf": 7.26, "O": 57.26, "Sn": 7.26, "Zn": 28.21}, "method": "One cell of this glass, which learned potentials quenched from the melt and DFT then relaxed. One cell's values scatter about the glass's. Springs kept the hot anions from pairing. So fast a quench leaves more disorder than a real glass has, and the composition may really crystallise or unmix. VASP then calculated the cells in r²SCAN+rVV10 at one k-point, without spin. A cell counts as relaxed if no force is over 0.15 eV/Å. A learned potential proposes how the ions follow a strain or a field, and directions in which it slides are pinned. That can leave one cell's modulus a fifth too high. The moduli are Voigt's averages, an upper bound. Neighbours are counted within 1.32 times the cation's usual distance to its three nearest anions, and their means are over the cations. The mean bond length averages each kind of bond's median. The formation energy is from the elements' crystals and molecules, whose runs had their own cutoff and k-meshes, with no correction. The electrons' responses are plain r²SCAN's. ε∞ is from our DFT code, by perturbation theory on a 3×3×3 mesh, with the cells as VASP had relaxed them. The ions' part of κ is VASP's, with Born charges from a finite field at one k-point. The spectrum is VASP's, of independent electrons on a 3×3×3 mesh, with the empty bands raised by HSE06's shift. Tauc's line is fitted where α is 30,000 to 200,000 per cm, and no gap is given where it ends well below the cells' lowest transitions. The index is at 633 nm, from our DFT code's ε∞, with that spectrum's dispersion.", "check_against_measurements": {"summary": "Against measurements on dense films and bulk glasses of oxides and oxynitrides, this method's mean error, and its root-mean-square error in a change, were: density 1% low and 5% (45 cases); Young's modulus 18% low and 21% (29 cases); index 1% high and 3% (34 cases); dielectric constant κ 3% low and 37% (76 cases); Tauc gap 13% low and 23% (31 cases, and 1 with no value). Over amorphous materials of all sorts, they were 1% high and 2% for 50 bond lengths, and 1% high and 13% for 53 coordination numbers. No formation energy or thermal conductivity was compared. Those cases had ε∞ from VASP's finite field at one k-point, so the index and κ with our DFT code's ε∞ haven't been compared with measurements.", "properties": {"density": {"bar": "met", "least_change_taken_as_resolved": "12%"}, "Young's modulus": {"bar": "missed, with an error in a change of 21% (23% among films), against a bar of 11% and 64% for predicting no change", "least_change_taken_as_resolved": "26%"}, "refractive index": {"bar": "missed, with an error in a change of 4.1% among films, against a bar of 3.5% and 19% for predicting no change", "least_change_taken_as_resolved": "7%"}, "dielectric constant κ": {"bar": "missed, with an error in a change of 37% (45% among films), against a bar of 15% and 90% for predicting no change", "least_change_taken_as_resolved": "57%"}, "mean bond length": {"bar": "missed, with an error in a change of 2.7% among films, against a bar of 2% and 22% for predicting no change", "least_change_taken_as_resolved": "4%"}, "mean coordination number": {"bar": "missed, with an error in a change of 13% (15% among films), against a bar of 10% and 69% for predicting no change", "least_change_taken_as_resolved": "17%"}}}, "atoms_in_the_cell": {"Hf": 7, "O": 56, "Sn": 7, "Zn": 28}, "density_g_per_cm3": 6.695, "youngs_modulus_gpa": 129.945, "mean_coordination": 4.857, "mean_bond_length_angstrom": 2.022, "formation_energy_ev_per_atom": -2.072, "static_dielectric_constant": 14.535, "refractive_index": 2.086, "bulk_modulus_gpa": 133.199, "shear_modulus_gpa": 48.581, "electronic_dielectric_constant": 4.185, "hse06_gap_between_levels_at_gamma_ev": 2.964, "failures": [], "structure_from_the_learned_potential": {"cubic_cell_side_angstrom": 10.62, "positions_angstrom": {"Hf": [[3.879, 5.906, 8.871], [8.85, 0.014, 5.114], [6.337, 2.526, 5.604], [5.581, 10.429, 3.138], [1.611, 6.349, 1.488], [2.26, 8.385, 4.207], [6.623, 7.874, 8.899]], "O": [[10.241, 3.466, 7.193], [10.275, 5.387, 0.836], [10.34, 3.198, 3.344], [4.865, 4.161, 8.581], [1.216, 9.6, 3.021], [2.454, 5.808, 10.329], [0.756, 7.924, 0.493], [2.065, 4.143, 4.982], [5.886, 9.176, 7.197], [0.21, 0.996, 8.771], [5.201, 4.338, 5.233], [2.714, 9.787, 6.114], [7.776, 1.168, 6.235], [0.757, 3.29, 9.981], [0.921, 6.661, 3.436], [7.96, 6.95, 10.413], [8.46, 4.321, 9.178], [9.568, 5.613, 5.27], [6.655, 1.136, 1.751], [7.116, 9.898, 4.276], [0.364, 9.061, 8.18], [2.512, 5.105, 7.456], [4.185, 0.465, 1.6], [7.873, 6.729, 7.434], [7.345, 3.027, 4.013], [5.306, 6.727, 7.62], [5.638, 1.853, 7.572], [9.129, 9.921, 0.539], [7.828, 1.524, 9.207], [7.206, 5.501, 2.17], [3.565, 7.116, 5.304], [8.929, 8.663, 5.711], [5.121, 7.012, 10.109], [8.919, 3.072, 1.003], [6.549, 6.905, 4.631], [6.396, 3.63, 0.132], [2.355, 1.586, 3.888], [9.123, 8.008, 2.76], [4.622, 3.564, 2.492], [7.29, 4.019, 6.901], [0.968, 1.314, 1.271], [4.019, 9.429, 3.923], [5.969, 9.717, 9.923], [5.899, 8.528, 2.272], [3.903, 1.932, 10.102], [5.14, 1.239, 4.622], [0.857, 7.917, 5.634], [10.505, 6.238, 8.14], [8.165, 9.272, 8.513], [9.409, 0.711, 3.347], [1.858, 4.358, 2.044], [2.515, 1.808, 7.045], [0.1, 0.511, 5.828], [2.524, 10.362, 9.3], [3.24, 7.278, 2.366], [2.86, 7.676, 8.273]], "Sn": [[1.364, 0.041, 7.374], [8.185, 4.972, 0.509], [9.915, 7.394, 4.459], [6.695, 3.217, 8.778], [9.068, 5.071, 7.227], [0.283, 3.301, 1.366], [5.105, 2.348, 1.052]], "Zn": [[8.341, 2.229, 2.636], [7.412, 0.19, 0.148], [4.687, 7.619, 1.138], [1.696, 8.564, 9.588], [0.713, 5.177, 9.532], [1.739, 1.471, 10.071], [2.415, 0.405, 2.346], [4.268, 10.51, 10.084], [1.475, 3.49, 6.767], [7.347, 7.326, 2.752], [6.883, 0.2, 7.862], [0.477, 1.676, 4.281], [9.417, 7.917, 0.686], [3.878, 2.5, 8.219], [3.515, 5.211, 5.684], [6.146, 4.45, 3.373], [0.418, 4.747, 4.211], [6.274, 5.735, 6.263], [9.68, 10.195, 9.328], [9.439, 8.022, 7.609], [9.705, 2.565, 8.914], [4.871, 7.521, 3.885], [4.068, 8.446, 6.897], [2.94, 3.382, 3.389], [6.887, 8.49, 5.709], [10.367, 10.33, 1.945], [1.476, 6.863, 7.133], [3.409, 0.837, 5.345]]}}, "structure_relaxed_by_dft": {"cubic_cell_side_angstrom": 10.604, "positions_angstrom": {"Hf": [[3.88, 5.896, 8.866], [8.839, 0.018, 5.108], [6.323, 2.532, 5.594], [5.582, 10.422, 3.127], [1.601, 6.336, 1.5], [2.261, 8.379, 4.213], [6.616, 7.853, 8.892]], "O": [[10.208, 3.457, 7.175], [10.262, 5.389, 0.835], [10.324, 3.191, 3.324], [4.857, 4.154, 8.562], [1.205, 9.581, 3.028], [2.455, 5.816, 10.324], [0.759, 7.923, 0.51], [2.043, 4.146, 4.983], [5.887, 9.159, 7.181], [0.201, 0.985, 8.757], [5.167, 4.318, 5.224], [2.708, 9.764, 6.1], [7.767, 1.176, 6.227], [0.767, 3.282, 9.954], [0.91, 6.636, 3.446], [7.944, 6.924, 10.379], [8.441, 4.313, 9.157], [9.533, 5.609, 5.267], [6.645, 1.138, 1.755], [7.112, 9.879, 4.265], [0.373, 9.028, 8.178], [2.497, 5.099, 7.463], [4.179, 0.455, 1.581], [7.857, 6.729, 7.419], [7.343, 3.029, 4.013], [5.306, 6.713, 7.617], [5.624, 1.846, 7.554], [9.101, 9.891, 0.547], [7.803, 1.521, 9.194], [7.24, 5.482, 2.177], [3.574, 7.112, 5.291], [8.919, 8.656, 5.712], [5.114, 7.007, 10.101], [8.917, 3.058, 0.983], [6.537, 6.882, 4.605], [6.377, 3.635, 0.131], [2.355, 1.588, 3.885], [9.117, 8.0, 2.746], [4.621, 3.564, 2.497], [7.269, 4.022, 6.885], [0.966, 1.302, 1.26], [4.0, 9.437, 3.899], [5.961, 9.693, 9.911], [5.884, 8.517, 2.267], [3.898, 1.936, 10.08], [5.141, 1.237, 4.603], [0.851, 7.914, 5.632], [10.482, 6.225, 8.134], [8.15, 9.254, 8.517], [9.399, 0.71, 3.343], [1.872, 4.347, 2.022], [2.5, 1.797, 7.035], [0.104, 0.501, 5.821], [2.525, 10.341, 9.275], [3.229, 7.274, 2.382], [2.869, 7.665, 8.261]], "Sn": [[1.36, 0.029, 7.364], [8.18, 4.951, 0.504], [9.893, 7.389, 4.455], [6.677, 3.21, 8.76], [9.043, 5.067, 7.22], [0.295, 3.285, 1.355], [5.094, 2.35, 1.053]], "Zn": [[8.345, 2.236, 2.636], [7.399, 0.193, 0.151], [4.635, 7.688, 1.113], [1.713, 8.533, 9.586], [0.735, 5.169, 9.512], [1.74, 1.456, 10.046], [2.413, 0.402, 2.346], [4.264, 10.491, 10.058], [1.464, 3.483, 6.769], [7.336, 7.324, 2.716], [6.872, 0.194, 7.848], [0.479, 1.665, 4.267], [9.401, 7.888, 0.669], [3.864, 2.499, 8.188], [3.492, 5.212, 5.689], [6.143, 4.461, 3.372], [0.39, 4.735, 4.214], [6.253, 5.727, 6.24], [9.675, 10.161, 9.33], [9.422, 8.014, 7.6], [9.68, 2.55, 8.899], [4.86, 7.506, 3.853], [4.074, 8.448, 6.888], [2.943, 3.39, 3.406], [6.876, 8.468, 5.69], [10.34, 10.285, 1.948], [1.464, 6.867, 7.133], [3.41, 0.828, 5.334]]}}, "run_times": ["melt and quench on the learned potential PET-MAD-S 1.6, 6 runs (96 to 103 atoms): 2,173 to 4,240 s each on 16 vCPUs (AMD EPYC, Intel Xeon).", "r²SCAN response to a field in our DFT code, 4 runs (96 to 98 atoms): 30 to 33 s each on one H100."]}